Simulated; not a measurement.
{"formula": "LaIr5", "space_group": "P6/mmm", "property": "plasma frequency and Fermi velocity", "method": {"name": "r²SCAN", "program": "The DFT code and BoltzTraP2 26.3.1", "known_error": "In our tests on 28 metals, its plasma frequencies missed the measured ones by 13% in the median and were mostly too high, most of all in the magnets Fe and FeSn, at 1.7 and 2.6 times the measured."}, "notes": ["BoltzTraP2 interpolated the bands from 976 irreducible k-points. The sums over the Fermi surface are at 300 K, without spin–orbit coupling. The plasma frequency is Drude's, unscreened. All electrons are taken to have one mean free path λ, which isn't calculated. Correlations that make electrons heavier are left out.", "The remaining notes are on the crystal's structure and ground state.", "A real form can lie above another if it is made at high pressure or temperature. DFT can also misrank two forms, as r²SCAN puts rutile above anatase, and hcp Co above bcc."], "caution": "The crystal's structure or ground state is in some doubt; see the notes after the results.", "structure": {"cell": {"a": 5.353, "c": 4.303}, "sites": [["La", "1a", 0, 0, 0], ["Ir", "2c", "1/3", "2/3", 0], ["Ir", "3g", 0.5, 0, 0.5]], "relaxed_in": "r²SCAN", "starting_structure": "a measured one from the Crystallography Open Database"}, "values": {"plasma_frequency_eV": 5.11, "rms_fermi_velocity_1e5_m_per_s": 3.79, "resistivity_times_mean_free_path_1e-16_ohm_m2": 7.87, "lowest_plasma_frequency_eV": 4.57, "highest_plasma_frequency_eV": 6.04, "resistivity_times_mean_free_path_along_best_axis_1e-16_ohm_m2": 5.88, "resistivity_times_mean_free_path_along_worst_axis_1e-16_ohm_m2": 9.48}, "ground_state": {"method": "r²SCAN", "program": "dft", "energy_above_hull_meV_per_atom": 81, "magnetic_order": "none"}, "notes_on_the_results": {"notes": ["The plasma frequency is 4.57 eV in the ab plane and 6.04 along c, with a root mean square of 5.11.", "The resistivity times λ is 9.48 × 10⁻¹⁶ Ω m² in the ab plane and 5.88 along c, with a harmonic mean of 7.87.", "The remaining notes are on the crystal's structure and ground state.", "Another structure of this formula, one built by analogy with a form of LaCo₅, in space group Imma, lies 79 meV per atom below the crystal."]}, "run_times": {"this_property": ["r²SCAN single point with band energies, 5 runs (6 atoms, 576 k-points): from 10 s (bands at 72 k-points) to 20 s (bands at 320 k-points) on 4 vCPUs (AMD EPYC), summing to 68 s.", "r²SCAN single point with band energies, 2 runs (6 atoms, 576 k-points): 7 s (bands at 363 k-points) and 10 s (bands at 976 k-points) on 16 vCPUs (AMD EPYC).", "BoltzTraP2, band interpolation and Boltzmann transport, 4 runs (6 atoms): from 8 s (6 bands, 72 irreducible k-points) to 18 s (7 bands, 976 irreducible k-points) on 4 vCPUs (AMD EPYC), summing to 45 s.", "Together these used 12 vCPU-minutes."]}}